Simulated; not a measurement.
{"material": "amorphous SiO₂/largely crystalline HfO₂ with an oxide layer of 75% Ti and 25% Mg", "family": "dipole layers between amorphous silica and largely crystalline hafnia", "design": {"dopant": "Mg", "codopant": "Ti", "share": 75}, "added_cations_1e14_per_cm2": {"Mg": 1.81, "Ti": 5.44}, "method": "Learned potentials made this structure. NEP89 quenched the two films, and PET-MAD relaxed them, and then, with every mass set to 25 u, melted the middle of the stack at 5000 K, held it at 3200 K for 4.5 ps, cooled it to 1400 K in 9 ps and then to 100 K, and relaxed it. r²SCAN at 500 eV (PAW, Γ point, dipole correction) then relaxed it for up to 12 steps, towards 0.12 eV/Å. Atoms tagged 0 stayed where the potentials put them, and those tagged 2 moved as one body. The undoped stacks' and crystalline oxides' values were calculated beforehand in the DFT code, with the same PAW files. A threshold shift is the vacuum step of a blank, which is the same stack with a layer of HfO₂, less this stack's.", "check_against_measurements": "This method missed its check: for six elements, differences between mean shifts were 0.32 V off, where 0.25 was allowed and predicting no change gives 0.44. That supports a large change's direction, and not its size. The other quantities are unchecked. Measured with Ti alone, in other stacks: about +0.25 V for 1 nm of its oxide (Maeng et al., Applied Physics Letters 96, 082905, 2010).", "limits": "There is no silicon channel, gate metal or fixed charge, and the layer was put at the interface by hand. The potentials have no explicit long-range electrostatics. PET-MAD's energies favour large dipoles more than r²SCAN's do, so it probably exaggerates differences between layers. The slab's free faces can set its gap. The melt's height is fixed by an assumed volume for each oxide, which the added thickness mostly repeats.", "note": "This is one small glass. Its step scatters from glass to glass by 0.6 to 1.2 V, depending on the layer, so only the mean of many is a prediction. A state's shares are as the DFT code divides it among the atoms, and another division would give other shares.", "zero_of_the_shifts": "The blank only adds HfO₂ to HfO₂, which should shift nothing, yet its vacuum step lies 0.26 ± 0.05 V from that of the stack with no layer, for an unknown cause. So the zero of these shifts is unsure by about that much, and those from the blank were mostly more negative than the measured ones. This layer's mean shift is negative from the blank and positive from the stack with no layer, so the calculation doesn't show which way it moves a threshold.", "threshold_shift_of_all_cells_V": {"mean": -0.209, "standard_error": 0.064, "cells": 125, "mean_from_the_stack_with_no_layer": 0.057}, "r2SCAN": {"vacuum_step_hafnia_less_silica_eV": -1.707, "slab_gap_eV": 3.381, "highest_filled_state_shares": {"Si": 0.01, "O": 0.96, "Hf": 0.01, "Mg": 0.0, "Ti": 0.02}, "lowest_empty_state_shares": {"Si": 0.01, "O": 0.19, "Hf": 0.03, "Mg": 0.0, "Ti": 0.78}, "threshold_shift_V": -0.206, "largest_force_left_eV_per_angstrom": 0.072, "dopants": {"Mg": {"effective_coordination_number": 4.02, "oxygen_bond_angstrom": 2.011, "share_of_its_oxygens_on_Si": 0.25, "share_of_its_oxygens_on_Hf": 0.88}, "Ti": {"effective_coordination_number": 4.46, "oxygen_bond_angstrom": 1.881, "share_of_its_oxygens_on_Si": 0.35, "share_of_its_oxygens_on_Hf": 0.57}}, "Si_O_Si_bridges": 42, "oxygens_on_one_Si": 12, "O_O_bonds": 0}, "structure_from_the_learned_potentials": {"cell_angstrom": [10.5, 10.5, 29.0], "elements": "Si Si O O O O Si Si O Si Si Si O O Si O O O O O Si Si Si O Si Si O O Si Si O Si O O O O O Si Si O O O O O O O O O O O Si O Si O O O Si O O O Si O O O O O O O O Si Si O O O O O O O O Hf Hf O Hf Hf O O Hf O O Hf Hf O O O Hf O O O O O O O Hf O O Hf Hf Hf Hf O O Hf Hf O O O Hf Hf O O O O O O Hf O O Hf Hf O O O O Hf O O Hf O O O Hf O Hf O O Mg O O O O O O O O O Ti Ti O O O Ti Ti Mg O Ti Ti", "tags": "0101000101110111110101010110000011101111000110111011010110100001100110101222221122222221122112121212111111122221122122211121221212122111112211111111111111111111111111", "positions_angstrom": [[0.085, 1.847, 6.493], [1.068, 8.228, 9.579], [5.733, 1.923, 9.156], [0.172, 5.46, 12.265], [9.48, 2.924, 5.862], [9.494, 8.159, 6.433], [8.336, 3.964, 6.489], [1.034, 0.064, 11.648], [6.788, 7.422, 6.203], [0.074, 6.091, 13.787], [6.89, 1.979, 10.284], [3.376, 2.352, 11.451], [6.843, 3.628, 5.914], [3.19, 7.773, 12.202], [4.626, 8.237, 11.576], [1.438, 6.989, 14.046], [7.894, 6.191, 10.764], [9.994, 0.393, 11.137], [8.656, 5.58, 6.385], [0.829, 10.229, 13.24], [0.212, 9.227, 6.784], [10.01, 4.0, 11.844], [4.4, 2.756, 8.761], [8.488, 4.23, 12.374], [8.275, 7.118, 6.865], [8.649, 7.424, 9.998], [1.475, 9.24, 10.779], [4.267, 8.167, 5.422], [3.259, 9.254, 6.172], [3.869, 7.798, 8.54], [1.657, 8.867, 6.061], [5.261, 3.991, 6.175], [6.515, 6.172, 14.876], [5.743, 7.584, 12.587], [9.384, 6.982, 14.344], [4.216, 2.88, 5.55], [4.695, 7.936, 9.972], [3.809, 2.842, 14.144], [5.618, 6.228, 13.511], [3.49, 3.171, 10.041], [1.594, 2.156, 5.944], [10.28, 0.24, 6.297], [2.362, 7.375, 8.968], [4.045, 6.121, 13.97], [2.19, 1.205, 11.366], [8.092, 7.309, 8.485], [8.288, 1.613, 9.5], [3.087, 3.306, 12.741], [6.912, 3.584, 10.557], [3.715, 9.208, 7.743], [7.31, 4.843, 11.481], [8.233, 8.905, 10.562], [5.203, 6.975, 6.101], [9.276, 1.107, 14.785], [8.313, 3.641, 8.069], [6.661, 2.164, 16.272], [8.559, 10.195, 11.522], [0.012, 2.103, 8.095], [10.289, 7.291, 10.009], [4.516, 6.73, 7.541], [3.172, 1.799, 6.221], [5.078, 5.465, 5.475], [3.427, 1.845, 7.832], [8.692, 9.605, 13.024], [9.978, 3.585, 10.251], [3.462, 0.288, 5.665], [4.916, 3.97, 7.788], [4.08, 1.239, 14.002], [7.222, 0.794, 11.507], [9.313, 2.744, 8.963], [2.991, 7.34, 13.741], [0.502, 9.185, 8.403], [3.006, 9.466, 19.967], [4.358, 4.254, 21.765], [1.881, 2.498, 23.523], [4.69, 6.003, 23.577], [9.94, 2.496, 23.578], [1.881, 6.001, 23.524], [0.444, 9.513, 19.619], [1.618, 4.32, 16.281], [3.247, 9.5, 22.05], [7.13, 9.502, 23.522], [5.835, 7.749, 23.152], [0.584, 4.246, 23.153], [4.358, 0.751, 21.766], [1.83, 7.751, 21.564], [0.583, 7.747, 23.151], [0.091, 7.63, 17.843], [8.256, 2.469, 19.874], [0.586, 0.747, 23.153], [8.498, 9.499, 22.05], [0.3, 4.515, 17.923], [5.074, 7.782, 17.998], [9.61, 0.748, 21.765], [6.561, 4.057, 15.758], [7.08, 7.747, 21.565], [0.477, 2.547, 19.584], [1.881, 9.499, 23.523], [0.329, 0.736, 17.887], [7.132, 6.002, 23.524], [5.785, 2.392, 19.264], [5.628, 9.533, 19.79], [6.824, 4.135, 19.383], [0.478, 9.254, 15.905], [5.515, 4.504, 17.494], [1.492, 7.835, 19.486], [1.614, 4.271, 19.551], [3.247, 6.003, 22.05], [5.833, 0.75, 23.152], [4.689, 9.5, 23.577], [7.128, 2.499, 23.522], [6.75, 7.694, 19.341], [9.671, 9.598, 17.807], [9.941, 5.997, 23.575], [1.83, 4.25, 21.567], [2.621, 8.524, 17.784], [8.497, 2.497, 22.051], [8.498, 5.998, 22.05], [4.687, 2.503, 23.578], [5.89, 10.439, 17.529], [8.339, 0.865, 17.808], [5.207, 3.612, 14.436], [9.608, 4.246, 21.766], [0.424, 6.065, 19.86], [3.247, 2.502, 22.05], [7.08, 0.749, 21.566], [8.244, 4.236, 17.91], [5.832, 4.251, 23.154], [9.646, 2.505, 18.094], [7.078, 4.251, 21.567], [8.179, 6.024, 19.953], [1.83, 0.752, 21.565], [9.608, 7.749, 21.763], [9.436, 6.003, 18.408], [8.375, 3.829, 15.017], [5.682, 5.879, 19.583], [6.941, 0.682, 19.351], [2.438, 6.215, 16.611], [4.359, 7.752, 21.764], [9.94, 9.497, 23.577], [1.724, 0.742, 19.428], [2.981, 6.089, 19.751], [4.182, 5.936, 18.104], [8.204, 9.365, 19.528], [0.034, 2.867, 12.873], [4.096, 2.507, 18.318], [4.77, 9.799, 11.891], [0.171, 2.756, 16.264], [3.18, 8.429, 14.957], [3.338, 0.679, 18.127], [2.932, 2.524, 19.982], [6.031, 5.126, 12.404], [0.367, 4.806, 14.778], [6.427, 0.08, 14.436], [2.927, 4.104, 17.978], [7.044, 0.414, 16.101], [9.888, 9.967, 14.392], [7.897, 7.197, 17.66], [8.407, 9.406, 16.055], [4.953, 1.902, 11.672], [9.817, 2.914, 14.616], [5.414, 0.578, 12.953], [7.942, 7.468, 15.568], [2.858, 3.12, 15.4], [4.305, 9.568, 18.445], [1.872, 8.052, 16.188]]}, "structure_after_r2SCAN": {"cell_angstrom": [10.5, 10.5, 29.0], "elements": "Si Si O O O O Si Si O Si Si Si O O Si O O O O O Si Si Si O Si Si O O Si Si O Si O O O O O Si Si O O O O O O O O O O O Si O Si O O O Si O O O Si O O O O O O O O Si Si O O O O O O O O Hf Hf O Hf Hf O O Hf O O Hf Hf O O O Hf O O O O O O O Hf O O Hf Hf Hf Hf O O Hf Hf O O O Hf Hf O O O O O O Hf O O Hf Hf O O O O Hf O O Hf O O O Hf O Hf O O Mg O O O O O O O O O Ti Ti O O O Ti Ti Mg O Ti Ti", "tags": "0101000101110111110101010110000011101111000110111011010110100001100110101222221122222221122112121212111111122221122122211121221212122111112211111111111111111111111111", "positions_angstrom": [[0.085, 1.847, 6.493], [1.088, 8.232, 9.566], [5.733, 1.923, 9.156], [0.357, 5.383, 12.146], [9.48, 2.924, 5.862], [9.494, 8.159, 6.433], [8.336, 3.964, 6.489], [1.149, 0.065, 11.602], [6.788, 7.422, 6.203], [0.263, 5.966, 13.675], [6.873, 1.961, 10.307], [3.534, 2.294, 11.444], [6.843, 3.628, 5.914], [3.295, 7.669, 12.082], [4.727, 8.179, 11.499], [1.585, 6.92, 13.941], [7.974, 6.201, 10.754], [10.109, 0.401, 11.08], [8.656, 5.58, 6.385], [0.961, 10.263, 13.2], [0.212, 9.227, 6.784], [10.113, 3.97, 11.753], [4.4, 2.756, 8.761], [8.614, 4.24, 12.321], [8.275, 7.118, 6.865], [8.695, 7.43, 9.97], [1.552, 9.221, 10.765], [4.267, 8.167, 5.422], [3.259, 9.254, 6.172], [3.869, 7.798, 8.54], [1.657, 8.867, 6.061], [5.261, 3.991, 6.175], [6.664, 6.076, 14.766], [5.83, 7.544, 12.541], [9.55, 6.798, 14.25], [4.216, 2.88, 5.55], [4.782, 7.893, 9.906], [4.103, 2.72, 14.101], [5.736, 6.159, 13.429], [3.555, 3.174, 10.077], [1.594, 2.156, 5.944], [10.28, 0.24, 6.297], [2.362, 7.375, 8.968], [4.168, 6.01, 13.874], [2.349, 1.156, 11.34], [8.092, 7.309, 8.485], [8.295, 1.608, 9.518], [3.279, 3.199, 12.77], [7.004, 3.568, 10.525], [3.715, 9.208, 7.743], [7.422, 4.826, 11.422], [8.287, 8.926, 10.492], [5.203, 6.975, 6.101], [9.299, 1.006, 14.722], [8.313, 3.641, 8.069], [6.896, 2.033, 16.064], [8.686, 10.18, 11.452], [0.012, 2.103, 8.095], [10.326, 7.288, 10.008], [4.516, 6.73, 7.541], [3.172, 1.799, 6.221], [5.078, 5.465, 5.475], [3.427, 1.845, 7.832], [8.888, 9.505, 12.92], [10.032, 3.605, 10.174], [3.462, 0.288, 5.665], [4.916, 3.97, 7.788], [4.346, 1.122, 13.934], [7.332, 0.749, 11.523], [9.313, 2.744, 8.963], [3.138, 7.239, 13.616], [0.502, 9.185, 8.403], [3.251, 9.3, 19.721], [4.598, 4.074, 21.511], [2.121, 2.319, 23.269], [4.93, 5.824, 23.323], [10.18, 2.317, 23.324], [2.121, 5.821, 23.27], [0.683, 9.335, 19.39], [1.872, 4.171, 16.095], [3.487, 9.321, 21.796], [7.37, 9.322, 23.268], [6.075, 7.57, 22.898], [0.824, 4.066, 22.898], [4.598, 0.572, 21.512], [2.07, 7.572, 21.31], [0.823, 7.568, 22.897], [0.311, 7.456, 17.601], [8.489, 2.311, 19.623], [0.826, 0.567, 22.899], [8.738, 9.32, 21.796], [0.51, 4.326, 17.686], [5.297, 7.619, 17.769], [9.85, 0.568, 21.511], [6.849, 3.946, 15.627], [7.32, 7.567, 21.31], [0.704, 2.379, 19.358], [2.121, 9.319, 23.269], [0.569, 0.574, 17.677], [7.372, 5.823, 23.27], [6.003, 2.213, 19.02], [5.86, 9.37, 19.561], [7.04, 3.962, 19.151], [0.671, 9.158, 15.745], [5.722, 4.318, 17.313], [1.719, 7.652, 19.248], [1.824, 4.099, 19.322], [3.486, 5.823, 21.796], [6.073, 0.57, 22.898], [4.929, 9.32, 23.323], [7.368, 2.319, 23.268], [6.966, 7.526, 19.113], [9.902, 9.436, 17.635], [10.181, 5.818, 23.321], [2.07, 4.07, 21.313], [2.832, 8.381, 17.568], [8.737, 2.317, 21.797], [8.737, 5.818, 21.796], [4.927, 2.324, 23.324], [6.157, 10.276, 17.307], [8.584, 0.698, 17.598], [5.499, 3.506, 14.292], [9.848, 4.066, 21.512], [0.636, 5.888, 19.612], [3.487, 2.322, 21.796], [7.32, 0.57, 21.312], [8.435, 4.065, 17.651], [6.072, 4.072, 22.899], [9.89, 2.322, 17.867], [7.318, 4.072, 21.313], [8.411, 5.833, 19.705], [2.07, 0.572, 21.311], [9.848, 7.569, 21.509], [9.653, 5.827, 18.158], [8.676, 3.75, 14.913], [5.901, 5.719, 19.366], [7.161, 0.52, 19.114], [2.654, 6.073, 16.433], [4.599, 7.572, 21.509], [10.18, 9.318, 23.323], [1.986, 0.573, 19.182], [3.205, 5.946, 19.531], [4.402, 5.778, 17.896], [8.442, 9.19, 19.314], [0.149, 2.773, 12.702], [4.337, 2.349, 17.99], [4.848, 9.745, 11.786], [0.481, 2.551, 16.039], [3.354, 8.341, 14.804], [3.59, 0.504, 17.869], [3.169, 2.332, 19.716], [6.12, 5.082, 12.309], [0.648, 4.666, 14.603], [6.634, -0.16, 14.272], [3.158, 3.98, 17.807], [7.312, 0.292, 15.885], [10.023, 9.886, 14.31], [8.103, 7.03, 17.443], [8.635, 9.246, 15.866], [5.142, 1.854, 11.604], [10.033, 2.744, 14.467], [5.631, 0.444, 12.846], [8.101, 7.353, 15.397], [3.244, 2.956, 15.431], [4.547, 9.402, 18.202], [2.035, 7.923, 16.006]]}, "run_times": ["melt and quench of 2 cells with the learned potential PET-MAD, 64 runs (166 atoms): 2,293 to 5,733 s each on 4 vCPUs (AMD EPYC, Intel Xeon).", "r²SCAN relaxation, 127 runs (166 atoms): 90 to 1,188 s each on 16 vCPUs (AMD EPYC, Intel Xeon).", "HSE06 single point, 4 runs (166 atoms): 429 to 590 s each on 16 vCPUs (AMD EPYC)."]}